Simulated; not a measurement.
{"formula": "Cu2O", "space_group": "I4_1/amd", "property": "infrared spectrum", "method": {"name": "r²SCAN, from the harmonic vibrations at Γ and the Born charges", "program": "dft", "known_error": "In our tests of r²SCAN on 200 measured infrared and Raman lines of 41 crystals, half of the frequencies were within 1.6% and nine in ten within 7%, soft ones worst, but no intensity was compared with a measurement."}, "notes": ["Only a few kinds of bond are examined in naming a mode's motion, so it may also stretch others.", "The lines are at their harmonic, transverse frequencies. Stability away from Γ wasn't calculated. Intensities are areas, averaged over directions and for a mole of the formula as it's written. A relative one has the largest as 100, and is null where symmetry forbids the line. Brackets give the direction of the field that is absorbed. Only the main shares of the kinetic energy are given.", "The remaining notes are on the crystal's structure and ground state.", "r²SCAN binds monovalent Cu in oxides too weakly against divalent Cu and the metal, by about 0.1 eV for each Cu atom in our test against measurement. So it makes Cu₂O unstable against CuO and Cu, though the real one is stable.", "r²SCAN puts Cu's and Ag's filled d levels too high, so such a compound's gap is typically 0.8 to 1.5 eV too narrow, and can close."], "caution": "The crystal's structure or ground state is in some doubt; see the notes after the results.", "values": {"infrared_active_lines": 3, "strongest_line_cm-1": 645, "its_intensity_km_per_mol": 465, "total_intensity_km_per_mol": 782, "highest_polar_longitudinal_frequency_cm-1": 662, "lines": [{"frequency_cm-1": 53, "symmetry": "B2u", "relative_intensity": null, "raman_active": false, "kinetic_energy": "Cu 100%"}, {"frequency_cm-1": 72, "symmetry": "Eg", "relative_intensity": null, "raman_active": true, "kinetic_energy": "Cu 91%"}, {"frequency_cm-1": 106, "symmetry": "B1g", "relative_intensity": null, "raman_active": true, "kinetic_energy": "Cu 100%"}, {"frequency_cm-1": 112, "symmetry": "A1g", "relative_intensity": null, "raman_active": true, "kinetic_energy": "Cu 100%"}, {"frequency_cm-1": 128, "symmetry": "Eu (⊥ c)", "relative_intensity": 0, "raman_active": false, "kinetic_energy": "Cu 92%"}, {"frequency_cm-1": 142, "symmetry": "Eg", "relative_intensity": null, "raman_active": true, "kinetic_energy": "Cu 91%"}, {"frequency_cm-1": 170, "symmetry": "A2u (∥ c)", "relative_intensity": 68, "raman_active": false, "kinetic_energy": "O 89%"}, {"frequency_cm-1": 248, "symmetry": "B1g", "relative_intensity": null, "raman_active": true, "kinetic_energy": "O 100%"}, {"frequency_cm-1": 645, "symmetry": "Eg", "relative_intensity": null, "raman_active": true, "kinetic_energy": "O 82%, Cu 18%", "motion": "stretches Cu–O"}, {"frequency_cm-1": 645, "symmetry": "Eu (⊥ c)", "relative_intensity": 100, "raman_active": false, "kinetic_energy": "O 80%, Cu 20%", "motion": "stretches Cu–O"}]}, "structure": {"origin_choice": 2, "cell": {"a": 3.702, "c": 10.151}, "sites": [["Cu", "8e", 0, 0.25, 0.1538], ["O", "4a", 0, 0.75, 0.125]], "relaxed_in": "r²SCAN", "starting_structure": "a calculated one from the Open Quantum Materials Database"}, "ground_state": {"method": "r²SCAN", "program": "dft", "energy_above_hull_meV_per_atom": 126, "magnetic_order": "none"}, "notes_on_the_results": {"notes": ["By symmetry, the optical modes are A1g + 2B1g + 3Eg, seen in Raman spectra alone; A2u + 2Eu, seen in infrared spectra alone; and B2u, seen in neither.", "The Born charges, as means over directions and each element's atoms, are 0.95 for Cu and −1.90 for O. A line's dipole needn't follow from the mean Born charges, since their principal values run from 0.16 to 1.62 for Cu.", "The remaining notes are on the crystal's structure and ground state.", "The crystal's relaxation began in space group P4_32_12 with 12 atoms in the primitive cell, and ended within 0.03 Å of the higher symmetry of space group I4_1/amd.", "Another structure of this formula, a measured one (COD 9007497) in space group Pn-3m, lies 100 meV per atom below the crystal."]}, "run_times": {"this_property": ["r²SCAN DFPT Γ-point phonons, permittivity and Born charges with their ground state (6 atoms, 576 k-points, 1,944-point k-mesh for the density and further k-points of its own for the field's response): 90 s on 16 vCPUs (Intel Xeon)."]}}